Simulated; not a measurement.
{"formula": "CH6BeBr3P", "space_group": "Pc", "property": "refractive index and optical absorption", "method": {"name": "r²SCAN+rVV10 by independent particles, moved to HSE06's gap, without excitons, local fields, phonons or spin–orbit coupling", "program": "dft", "known_error": "In our tests on 54 crystals with direct gaps over 1.2 eV, it missed the refractive index measured below the gap by 3% on average, while Abbe numbers were about a quarter too high, and absorption near the edge was often only half the measured."}, "notes": ["Local fields would lower the index and the absorption most for light polarised perpendicular to its chains.", "The onsets rest on HSE06's gap, which is too narrow in such halides, and leave out excitons, which lower a real edge and so take back part of that error. In our tests on five, that gap lay from 1.5 eV under the measured edge of absorption to 0.3 above it.", "The remaining notes are on the crystal's structure and ground state.", "The gap in r²SCAN+rVV10 is typically 20 to 30% too narrow, by our tests."], "caution": "Some of these results are doubtful; see the notes after them.", "values": {"refractive_index_at_long_wavelengths": 1.75, "electronic_permittivity": 3.08, "refractive_index_at_589_nm": 1.78, "refractive_index_at_589_nm_by_polarisation": {"along b": 1.78, "at 11° from c": 1.79, "at 32° from a": 1.79}, "birefringence_at_long_wavelengths": 0.012, "birefringence_at_589_nm": 0.013, "abbe_number": 37, "onset_of_direct_absorption_at_1_per_μm_eV": 6.03, "onset_above_band_gap_eV": 0.15, "onset_of_direct_absorption_at_10_per_μm_eV": 6.37, "direct_absorption_at_589_nm_per_μm": 0, "efficiency_of_an_ideal_solar_cell_0.5_μm_thick_by_direct_absorption_percent": 0.0}, "structure": {"cell": {"a": 7.933, "b": 5.797, "c": 17.524, "beta": 110.64}, "sites": [["Be", "2a", 0, 0.2302, 0], ["Be", "2a", 0.2414, 0.2588, 0.6447], ["C", "2a", 0.4686, 0.0685, 0.3614], ["C", "2a", 0.748, 0.4429, 0.1611], ["P", "2a", 0.4898, 0.0557, 0.4659], ["P", "2a", 0.7446, 0.4717, 0.2622], ["H", "2a", 0.3358, -0.0058, 0.8237], ["H", "2a", 0.388, 0.2311, 0.4834], ["H", "2a", 0.4309, 0.1538, 0.9867], ["H", "2a", 0.4831, 0.2479, 0.3464], ["H", "2a", 0.5721, 0.0387, 0.8518], ["H", "2a", 0.5692, 0.496, 0.2628], ["H", "2a", 0.6692, 0.0874, 0.5168], ["H", "2a", 0.768, 0.3879, 0.6388], ["H", "2a", 0.6203, 0.3703, 0.1219], ["H", "2a", 0.8191, 0.2753, 0.3089], ["H", "2a", 0.8478, 0.3394, 0.8034], ["H", "2a", 0.8592, 0.3305, 0.1628], ["Br", "2a", 0.0087, 0.0112, 0.6021], ["Br", "2a", 0.0346, 0.0371, 0.9021], ["Br", "2a", 0.2297, 0.4798, 0.0459], ["Br", "2a", 0.2231, 0.4314, 0.7486], ["Br", "2a", 0.4886, 0.0685, 0.6641], ["Br", "2a", 0.7495, 0.42, 0.9617]], "relaxed_in": "r²SCAN+rVV10", "starting_structure": "a calculated one from the Alexandria database"}, "ground_state": {"method": "r²SCAN+rVV10", "program": "dft", "energy_above_hull_meV_per_atom": 0, "magnetic_order": "none"}, "notes_on_the_results": {"notes": ["Every transition is moved up by 0.75 eV, which makes the least direct gap 5.91 eV, as in HSE06. The band gap in HSE06 is 5.89 eV, and without phonons nothing is absorbed between the two.", "The transition across r²SCAN+rVV10's least direct gap, at Γ, is weak: its Kane energy 2|p|²/m is 0.63 eV, as a mean over polarisations. The first transition at that point whose mean Kane energy is 1 eV or more lies 0.10 eV higher.", "Some polarisation reaches 1 per μm at 5.96 eV, and at 6.13 eV all of them do, a spread of 0.17 eV. The first polarisation lies along b and the last nearly perpendicular to the bc plane, 90° apart.", "Up to 13 eV, the mean ε₂, smoothed by 0.1 eV, has peaks of 3.5 at 6.9 eV, 4.7 at 10.8 eV and 4.0 at 12.5 eV.", "Spin–orbit coupling, which is left out, narrows the band gap by 0.07 eV, and may move the onsets by as much.", "The remaining notes are on the crystal's structure and ground state.", "The crystal's relaxation moved far from the starting structure."]}, "run_times": {"this_property": ["HSE06 single point with band energies (48 atoms, 8 k-points, bands at 4 k-points): 45 s on 32 vCPUs (Intel Xeon).", "r²SCAN+rVV10 single point with independent-particle optics (48 atoms, 24 k-points, 12-point k-mesh for the optics, 231 bands, k·p interpolation between the k-points): 71 s on 16 vCPUs (Intel Xeon).", "r²SCAN+rVV10 single point with independent-particle optics (48 atoms, 24 k-points, 1 k-point for the optics, 95 empty bands): 48 s on 16 vCPUs (Intel Xeon).", "Together these used 56 vCPU-minutes."]}}